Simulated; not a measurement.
{"fragment": "BHBr", "formula": "BHBr", "face": "Mo(111)", "about": "Part of a network of reactions for the thermal atomic layer deposition of Mo on itself. The slab was cut from the crystal at rev-vdW-DF2's lattice (a = 3.149 Å), and is 9.7 Å thick, with its lowest 50% of atoms held. In rev-vdW-DF2 its surface energy is 8% above that of the lowest face that was tried, (110). In rev-vdW-DF2's tests of this slab with Cl, CO and an adatom, a finer k-mesh than the energies' moved an energy of adsorption by up to 0.03 eV (1.5%), a wider cell (where the site was the same) by 0.010 eV (0.6%), and more held layers by 0.06 eV (3.7%), where the percentages are of those energies' mean size.", "method": "Plane-wave PAW DFT. rev-vdW-DF2 made the structures and vibrations, from starts that learned potentials proposed, and r²SCAN+rVV10, optB88-vdW and RPBE are single points on those structures. optB88-vdW is close kin to rev-vdW-DF2, so their agreement shows little, and RPBE has no dispersion, so it binds large fragments too weakly. A star marks what is adsorbed. Each fragment is alone in its cell on a clean face, where a film that grows is crowded and rough. Energies are electronic, with no zero-point energy unless they say so. The slab is Mo84, with its lowest 42 atoms held, in a cell of 1.20 nm² by 25 Å, with a dipole correction. Its k-mesh is 2×2 shifted for structures and 3×3 shifted for energies, which are extrapolated from a Gaussian smearing of 0.2 eV. Each energy had a search for lower electronic states. rev-vdW-DF2's also tested for a magnet, and the other methods have spin only where it found one. Free molecules and solids were relaxed in rev-vdW-DF2 too, in cells and meshes of their own, and each method has one cutoff for them and the slab. Atoms count as bonded within 1.22 times the sum of their covalent radii plus 0.1 Å, and hollows of different stacking aren't told apart. Wavenumbers are with the slab held still, so by the reduced mass the stretch of a bond to one of its atoms is too low, by up to about half where that atom is much the lighter.", "search": "The learned potential PET-MAD relaxed 40 starts, which were made by docking it at random sites. Another learned potential relaxed 96 more starts. DFT relaxed 3 of the proposed structures.", "known_errors": ["Against 9 binding energies of H, O and small molecules on Ru, Rh and Ir, derived from measurements, the mean absolute error was 0.33 eV (29% of the mean size) in rev-vdW-DF2, 0.49 (43%) in r²SCAN+rVV10, 0.33 (29%) in optB88-vdW and 0.29 (25%) in RPBE. In rev-vdW-DF2, all of them were too strong. RPBE's error is mostly that of NH₃ and two alkanes, which it binds too weakly or not at all. In rev-vdW-DF2, 7 differences between them of over 0.2 eV (0.61 on average) were 25% off, and 100% had the right sign. So rev-vdW-DF2 missed our pass mark (0.2 eV and 25%, with differences under 50% off and 85% right in sign). Trends between faces are barely tested. No measured case had a halogen, a precursor or a large ligand, or was on Mo or a compound.", "A random 75 early fragments were searched again, about three times as hard and from another seed. In rev-vdW-DF2 that found a state over 0.1 eV lower (3% of a mean formation energy) in 6 of them, by at most 0.8 eV. The larger ones among them had had about 50 to 65 starts on PET-MAD, where later ones have 112."], "first_starts_that_became_something_else_on_PET-MAD": {"BH* + Br*": 40}, "outcome": "No minimum was found in which it stays whole. In rev-vdW-DF2 the lowest of its starts relaxed to BH* + Br*.", "run_times": ["a search for a fragment's poses with the learned potential PET-MAD (87 atoms): 105 s on 16 vCPUs (AMD EPYC).", "relaxations with a learned potential, and not DFT (87 atoms): 16 s on one shared H100.", "rev-vdW-DF2 relaxation of a slab, 4 runs (84 to 87 atoms): 71 to 447 s each on 16 vCPUs (AMD EPYC, Intel Xeon).", "rev-vdW-DF2 single point on a slab, with a search for lower electronic states, 2 runs (84 atoms): 55 to 929 s each on 16 vCPUs (AMD EPYC, Intel Xeon).", "r²SCAN+rVV10 single point on a slab, with a search for lower electronic states (84 atoms): 183 s on 16 vCPUs (AMD EPYC).", "optB88-vdW single point on a slab, with a search for lower electronic states (84 atoms): 81 s on 16 vCPUs (Intel Xeon).", "RPBE single point on a slab, with a search for lower electronic states (84 atoms): 168 s on 16 vCPUs (Intel Xeon)."]}